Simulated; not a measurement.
{"formula": "K2AgVS4", "space_group": "Fddd", "property": "relaxed structure and formation energy", "method": {"name": "r²SCAN+rVV10", "program": "dft", "known_error": "On compounds with a large volume per atom in our tests, it missed measured formation enthalpies by 0.06 eV per atom and volumes by 1.7% on average. Its competing phases and elements may have used any of our builds. Put on one zero, their energies agreed within 0.13 meV per atom in nine of ten, but about one magnetic run in fifty ended in another state."}, "notes": ["A learned potential took the relaxation's first steps, and DFT finished it. No distortion of lower symmetry was looked for, except any that an order of spins or orbitals brings, so the crystal may be unstable against one.", "The hull is built from a list of measured and predicted phases of these elements, in the same method. Most of those were relaxed by a learned potential and then loosely by DFT, which in a few left the potential's cell as it was.", "In our tests the cohesive energies of 22 transition metals missed by 0.4 eV per atom on average, and a compound carries its elements' errors in proportion.", "The formation energy is relative to bcc K, fcc Ag, bcc V and orthorhombic S₈.", "r²SCAN+rVV10 puts Cu's and Ag's filled d levels too high, so such a compound's gap is typically 0.6 to 1.1 eV too narrow, and can close."], "values": {"formation_energy_eV_per_atom": -1.106, "energy_above_hull_meV_per_atom": 0, "cohesive_energy_eV_per_atom": 3.89, "band_gap_eV": 1.53, "gap_is_direct": false, "least_direct_gap_eV": 1.61, "density_g_per_cm3": 2.99, "volume_Å3_per_atom": 25.32, "magnetic_order": "none", "dimensions_of_bonding": 3, "is_polar": false, "nearest_neighbours_Å": {"V–S": 2.17, "Ag–S": 2.5, "K–S": 3.23}, "neighbours": {"K": "8 S at 3.23 to 3.68 Å", "Ag": "4 S at 2.50 Å and 2 V at 2.88 Å [AgS₄ tetrahedron, angles 94 to 119°]", "V": "4 S at 2.17 Å and 2 Ag at 2.88 Å [VS₄ tetrahedron, angles 106 to 114°]", "S": "1 V at 2.17 Å, 1 Ag at 2.50 Å (V–S–Ag 76°) and 4 K at 3.23 to 3.68 Å"}, "shortest_distances_of_other_pairs_Å": {"K–Ag": 3.82, "K–V": 3.82}, "lowest_mixture_of_other_formulas": [{"formula": "K3Ag3V2S8", "space_group": "C2/c", "share_of_atoms": 0.667, "formation_energy_eV_per_atom": -0.946, "structure_is_by_analogy": true}, {"formula": "K3VS4", "space_group": "Pnma", "share_of_atoms": 0.333, "formation_energy_eV_per_atom": -1.392, "structure_is_from": "the Materials Project"}], "energy_above_that_mixture_meV_per_atom": -12}, "measured": ["Measured at an unlisted temperature: a = 5.807 Å, b = 12.939 Å and c = 22.296 Å (Bensch and Dürichen, Chemische Berichte, 1996; COD 1509426). The relaxed volume is 3.3% smaller. In the measured cell, the relaxed fractional coordinates put every atom within 0.03 Å of its measured place.", "Measured: volume 26.18 Å³/atom (diffraction)."], "structure": {"origin_choice": 2, "cell": {"a": 5.765, "b": 12.811, "c": 21.943}, "sites": [["K", "16g", 0.125, 0.125, 0.443], ["Ag", "8a", 0.125, 0.125, 0.125], ["V", "8b", 0.125, 0.125, 0.625], ["S", "32h", 0.0787, 0.2733, 0.9332]], "relaxed_in": "r²SCAN+rVV10", "before_relaxation": {"source": "a measured one from the Crystallography Open Database", "space_group": "Fddd", "origin_choice": 2, "cell": {"a": 5.807, "b": 12.939, "c": 22.296}, "sites": [["K", "16g", 0.125, 0.125, 0.4442], ["Ag", "8a", 0.125, 0.125, 0.125], ["V", "8b", 0.125, 0.125, 0.625], ["S", "32h", 0.0781, 0.2739, 0.9324]]}}, "notes_on_the_results": {"notes": ["Through its 4 S, Ag shares edges with 2 V. Through its 4 S, V shares edges with 2 Ag. That count leaves out K.", "No other structure of this formula was found to lie lower.", "The relaxed crystal is itself among the listed phases, one from the Materials Project, and the Materials Project or the COD lists a sample in its space group.", "No moments survive from a start with parallel spins.", "The band gap is indirect, from a point near k = (0.49, 0, 0) to Γ. The least direct gap lies at a point near k = (0.49, 0, 0). Here k is in the reciprocal axes of the conventional cell."]}, "run_times": {"relaxation_and_ground_state": ["r²SCAN+rVV10 single point (16 atoms, 20 k-points, spin-polarised): 15 s on 4 vCPUs (AMD EPYC).", "r²SCAN+rVV10 single point (16 atoms, 120 k-points): 30 s on 16 vCPUs (Intel Xeon).", "r²SCAN+rVV10 relaxation (16 atoms, 20 k-points, 6 steps): 17 s on 16 vCPUs (AMD EPYC).", "r²SCAN+rVV10 single point with band energies, 3 runs (16 atoms, 32 k-points): from 5 s (bands at 22 k-points) to 12 s (bands at 43 k-points) on 16 vCPUs (AMD EPYC), summing to 23 s.", "Together these used 20 vCPU-minutes."]}}